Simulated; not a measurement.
{"formula": "CdBe2Se3", "space_group": "Fdd2", "property": "Seebeck coefficient against doping and temperature", "of": {"carriers": "holes"}, "method": {"name": "Boltzmann equation at a constant relaxation time, on HSE06's bands with spin–orbit coupling, as our own script fitted them to its levels and r²SCAN's", "program": "The DFT code and BoltzTraP2 26.3.1", "known_error": "In our only tests with gaps over 1 eV in r²SCAN, on three oxides and TiCoSb, whose gaps reach 2.2 eV, it fell short of all 14 measured coefficients, typically by a third. Our checks add no k-points between the lines that a note describes, so a value can occasionally be off by several times what they show, above all where many bands cross near an edge, as in a supercell."}, "notes": ["Each mass is that of one parabolic band with as many holes and the same conductivity or Seebeck coefficient.", "The values without an axis are for grains of all orientations side by side.", "While one sign of carrier conducts, the coefficient depends on how the relaxation time changes with energy, and not on its length. The second set of values has scattering in proportion to the density of states, which in doped crystals missed measurements by more, nearly always falling short, and sometimes had the wrong sign.", "Doping only moves the Fermi level in the static crystal's bands, which is crude at 10²¹ per cm³. Phonon drag and polarons are left out, and whether the crystal can be so doped or so heated isn't calculated.", "The remaining notes are on the crystal's structure and ground state.", "The gap in r²SCAN is typically 20 to 30% too narrow, by our tests."], "values": {"net_doping_per_cm3": [1e+18, 1e+19, 1e+20, 1e+21], "seebeck_coefficient_microvolt_per_K": {"300 K": [455, 268, 130, 40], "600 K": [591, 395, 215, 78], "900 K": [660, 462, 271, 109]}, "seebeck_coefficient_with_scattering_by_density_of_states_microvolt_per_K": {"300 K": [362, 175, 54, 9], "600 K": [486, 291, 123, 21], "900 K": [561, 364, 179, 40]}, "seebeck_coefficient_by_axis_microvolt_per_K": {"a": {"300 K": [438, 251, 119, 42], "600 K": [579, 384, 209, 76], "900 K": [653, 455, 266, 103]}, "b": {"300 K": [490, 302, 144, 30], "600 K": [601, 404, 214, 72], "900 K": [660, 462, 269, 113]}, "c": {"300 K": [470, 282, 137, 41], "600 K": [602, 406, 223, 83], "900 K": [670, 472, 280, 116]}}, "conductivity_over_relaxation_time_1e18_per_ohm_m_s": {"300 K": [0.044, 0.42, 3.6, 25], "600 K": [0.034, 0.34, 3.1, 23], "900 K": [0.028, 0.28, 2.7, 20]}, "conductivity_over_relaxation_time_by_axis_1e18_per_ohm_m_s": {"a": {"300 K": [0.075, 0.71, 5.2, 36], "600 K": [0.051, 0.51, 4.5, 32], "900 K": [0.041, 0.4, 3.8, 28]}, "b": {"300 K": [0.019, 0.19, 2.0, 12], "600 K": [0.018, 0.18, 1.7, 11], "900 K": [0.015, 0.15, 1.4, 10]}, "c": {"300 K": [0.039, 0.38, 3.5, 26], "600 K": [0.033, 0.33, 3.2, 25], "900 K": [0.029, 0.29, 2.8, 22]}}, "fermi_level_below_the_valence_band_top_eV": {"300 K": [-0.07, 0.0, 0.09, 0.27], "600 K": [-0.21, -0.09, 0.04, 0.26], "900 K": [-0.39, -0.21, -0.02, 0.23]}, "conductivity_mass_in_electron_masses": {"300 K": [0.64, 0.66, 0.79, 1.1], "600 K": [0.82, 0.83, 0.89, 1.2], "900 K": [1.0, 1.0, 1.1, 1.4]}, "seebeck_mass_in_electron_masses": {"300 K": [0.74, 0.78, 1.1, 1.3], "600 K": [1.1, 1.1, 1.2, 1.3], "900 K": [1.2, 1.2, 1.3, 1.3]}, "highest_power_factor_over_relaxation_time_1e10_W_per_m_K2_s": {"300 K": 6.4, "600 K": 18, "900 K": 27}, "doping_at_that_power_factor_per_cm3": {"300 K": 2e+20, "600 K": 3e+20, "900 K": 5e+20}, "seebeck_coefficient_at_that_power_factor_microvolt_per_K": {"300 K": 98, "600 K": 137, "900 K": 158}, "with_a_coefficient_of_at_least_100_microvolt_per_K": {"highest_power_factor_over_relaxation_time_1e10_W_per_m_K2_s": {"300 K": 6.4}, "doping_at_that_power_factor_per_cm3": {"300 K": 2e+20}, "seebeck_coefficient_at_that_power_factor_microvolt_per_K": {"300 K": 100}}, "gap_of_these_bands_eV": 3.23}, "structure": {"cell": {"a": 7.817, "b": 23.376, "c": 10.769}, "sites": [["Cd", "16b", 0.0056, 0.172, 0], ["Be", "8a", 0, 0, 0.0007], ["Be", "8a", 0, 0, 0.4989], ["Be", "16b", 0.0016, 0.1649, 0.4972], ["Se", "16b", 0.0033, 0.2635, 0.1389], ["Se", "16b", 0.0268, 0.4243, 0.6218], ["Se", "16b", 0.0283, 0.082, 0.6102]], "relaxed_in": "r²SCAN", "starting_structure": "a calculated one from the Alexandria database"}, "ground_state": {"method": "r²SCAN", "program": "dft", "energy_above_hull_meV_per_atom": 52, "magnetic_order": "none"}, "notes_on_the_results": {"notes": ["The bands are r²SCAN's, corrected by a fit to HSE06's own levels at 34 k-points. Near the edges the fit misses a point that is left out of it by about 4 meV, on average.", "The bands have a gap of 3.23 eV, against a gap of 2.81 eV in r²SCAN with spin–orbit coupling.", "Within 0.3 eV of their top, the valence bands have maxima at Γ (one valley), at Γ (one valley, 0.08 eV lower) and at the zone-boundary point k = (0, 1, 0) (one valley, 0.15 eV lower). Here k is in the reciprocal axes of the conventional cell. Valleys with a barrier of under 15 meV between them count as one. Where two bands cross, the interpolation can make the crossing look like a valley.", "The sums count the calculated bands' states within 1.2 eV of the band edges, with BoltzTraP2's limit on the Fermi function's argument (fd._FD_XMAX) set to 60. For the second set, our script finds the mean squared velocity at each energy in bins of 0.005 meV, on up to eight randomly shifted k-meshes.", "BoltzTraP2 interpolated the bands from 432 k-points that symmetry leaves distinct, and misses further points near the edges by about 1 meV. The crystal's lattice planes lie up to 11.7 Å apart, so each k-point near a band edge was put on a line of 16 across the zone, at right angles to those planes. As a check, the sums were repeated with lines of half as many, and with a Fourier series that is smoother from one line to the next, each time with other random shifts. That changes the given tables of Seebeck coefficients and conductivities by 2% or less, with a coefficient's size taken as at least 86 μV/K and at most 500.", "The highest power factor is sought among the dopings of 10¹⁷ to 10²¹ per cm³ that give the coefficient the carriers' own sign, and leave the Fermi level within 0.5 eV of the gap. At 300 K its coefficient is under 100 μV/K in size, so the carriers' own conduction of heat would leave a poor thermoelectric."]}, "run_times": {"this_property": ["r²SCAN+SOC single point with band energies, 5 runs (24 atoms, 25 k-points): from 20 s (bands at 4 k-points) to 2.4 min (bands at 51 k-points) on 16 vCPUs, summing to 7.9 min.", "Gaussian-process model of a hybrid's correction to the bands, 3 runs: 1 to 2 s each on 4 vCPUs (AMD EPYC), summing to 4 s.", "HSE06+SOC single point with band energies, 5 runs (24 atoms, 9 k-points, bands at 6 k-points, light settings): 2.3 to 5.7 min each on 32 vCPUs, summing to 17 min.", "r²SCAN+SOC single point with band energies, 6 runs (24 atoms, 25 k-points): from 1.9 min (bands at 53 k-points) to 2.8 min (bands at 54 k-points) on 16 vCPUs (Intel Xeon), summing to 14 min.", "BoltzTraP2, band interpolation and Boltzmann transport, 3 runs (24 atoms, 34 bands): from 30 s to 35 s (both of those: 432 irreducible k-points) on 4 vCPUs (AMD EPYC), summing to 98 s.", "BoltzTraP2, band interpolation and search for valleys (24 atoms, 34 bands, 117 irreducible k-points): 4 s on 4 vCPUs (AMD EPYC).", "Together these used 15 vCPU-hours."]}}